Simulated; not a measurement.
{"formula": "Ca6Ag3Ge5", "space_group": "Cm", "property": "surface energy and work function", "of": {"face": "(0 0 1)", "terminations": ["CaGe, with CaGe at 2.02 Å, CaGe at 4.06 Å, CaGe at 6.08 Å and Ca at 8.16 Å beneath it as cut", "Ca, with Ag at 0.10 Å and Ag at 1.01 Å beneath it as cut"]}, "method": {"name": "r²SCAN on a slab", "program": "dft", "known_error": "In our r²SCAN tests, work functions were 0.2 eV too low on average and up to 0.7 (37 faces of 16 crystals), and five elements' mean surface energies within 21% of measurement; compounds' are untested."}, "notes": ["The surface stress is rough: in our test on one face of a metal, it went from 0.8 to 1.9 N/m with the mesh and the thickness.", "The cut breaks 12.2 Ca–Ag (3.17 to 3.29 Å), 12.2 Ca–Ca (3.63 to 3.98 Å), 8.1 Ca–Ge (3.19 Å) and 4.1 Ag–Ge (2.67 Å) bonds per nm², for the two new faces together.", "The slab's two sides differ, so its energy and stress are their means, and any pair of numbers is in the order of the terminations.", "The slab is bare and stoichiometric. A learned potential (PET-OMat) chose its cut and starting positions, from which r²SCAN relaxed it, with its middle held. A reconstruction may have been missed, and no other thickness was tried."], "values": {"mean_surface_energy_J_per_m2": 0.78, "work_function_eV": [3.41, 3.26], "mean_tensile_surface_stress_averaged_over_directions_N_per_m": 1.0, "outer_atoms_move_out_from_slab_middle_A": [{"Ca": 0.13, "Ge": 0.05}, {"Ca": -0.05}]}, "structure": {"cell": {"a": 10.859, "b": 4.53, "c": 14.351, "beta": 109.88}, "sites": [["Ca", "2a", 0, 0, 0], ["Ca", "2a", 0.064, 0, 0.5397], ["Ca", "2a", 0.1372, 0, 0.3029], ["Ca", "2a", 0.2053, 0, 0.8467], ["Ca", "2a", 0.3414, 0, 0.1498], ["Ca", "2a", 0.8642, 0, 0.6977], ["Ag", "2a", 0.3674, 0, 0.5322], ["Ag", "2a", 0.7206, 0, 0.4649], ["Ag", "2a", 0.8473, 0, 0.3101], ["Ge", "2a", 0.4649, 0, 0.3779], ["Ge", "2a", 0.4987, 0, 0.8494], ["Ge", "2a", 0.5749, 0, 0.6992], ["Ge", "2a", 0.6291, 0, 0.1488], ["Ge", "2a", 0.7089, 0, 0.9992]], "relaxed_in": "r²SCAN", "starting_structure": "a calculated one from the Materials Project", "slab": {"atoms": 14, "thickness_A": 13.5, "surface_cell": {"a": 4.53, "b": 5.88, "gamma": 67.4}}}, "ground_state": {"method": "r²SCAN", "program": "dft", "energy_above_hull_meV_per_atom": 0, "magnetic_order": "none"}, "notes_on_the_results": {"notes": ["Another cut of this face gives 0.83 J/m², as the mean of its two sides."]}, "run_times": {"this_property": ["The learned potential PET-OMat, first guess at the structure, which DFT may not use (14 atoms): 13 s on 4 vCPUs (AMD EPYC).", "The learned potential PET-OMat, screening and relaxations of candidate slabs, 3 runs (at most 112 atoms): from 35 s (1 face) to 4.3 min (15 faces) on 16 vCPUs (Intel Xeon), summing to 5.5 min.", "r²SCAN relaxation in a fixed cell, 4 runs (cell with vacuum): from 28 s (14 atoms, 64 k-points, 4 steps) to 4.9 min (70 atoms, 12 k-points, 6 steps) on 16 vCPUs (Intel Xeon), summing to 7.5 min.", "r²SCAN single point, 7 runs: from 28 s (14 atoms, 144 k-points, cell with vacuum) to 4.0 min (70 atoms, 20 k-points, cell with vacuum) on 16 vCPUs (Intel Xeon), summing to 14 min.", "Together these used 7.1 vCPU-hours.", "These runs were for 4 cuts of its faces together."]}}